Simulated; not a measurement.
{"formula": "Rb2SbBrCl6", "space_group": "P-1", "property": "Mössbauer parameters", "of": {"nucleus": "121Sb"}, "method": {"name": "r²SCAN+rVV10", "program": "dft", "known_error": "In our tests its isomer shifts missed 16 measured ones by 0.5 mm/s on average, and its quadrupole couplings missed 83 measured ones of various elements, three of them Sb's, by 10% in the median."}, "notes": ["The parameters are for atoms at rest. Velocities are for the γ ray of 37.13 keV. The coupling is eQVzz, for the ground level's tabulated quadrupole moment Q of −543 mb (Stone, IAEA, INDC(NDS)-0833, 2021).", "The isomer shift is against InSb, from the density at the nucleus by a straight line that is fitted to the measured shifts of 16 sites. In our tests that line put InSb itself at +0.47 mm/s, and not at zero. How well it ranks similar crystals hasn't been tested.", "Spin–orbit coupling is left out, which can move the gradients at and beside Sb. In our tests it moved some heavy elements' by next to nothing, and Bi's in Bi₂Se₃ by over half."], "caution": "The crystal's structure or ground state is in some doubt; see the notes after the results.", "structure": {"cell": {"a": 6.901, "b": 6.998, "c": 7.091, "alpha": 98.59, "beta": 86.23, "gamma": 92.48}, "sites": [["Rb", "1a", 0, 0, 0], ["Rb", "1f", 0.5, 0, 0.5], ["Sb", "1e", 0.5, 0.5, 0], ["Br", "1b", 0, 0, 0.5], ["Cl", "2i", 0.2543, 0.6761, 0.1994], ["Cl", "2i", 0.2687, 0.3898, 0.7663], ["Cl", "2i", 0.4149, 0.2168, 0.1515]], "relaxed_in": "r²SCAN+rVV10", "starting_structure": "a calculated one from the Alexandria database"}, "values": {"sites": {"Sb": {"isomer_shift_mm_per_s": 3.42, "quadrupole_coupling_mm_per_s": -2.74, "Vzz_1e21_V_per_m2": 6.25, "asymmetry": 0.14, "Vzz_axis": "towards a neighbouring Cl"}}}, "ground_state": {"method": "r²SCAN+rVV10", "program": "dft", "energy_above_hull_meV_per_atom": 62, "magnetic_order": "none"}, "notes_on_the_results": {"notes": ["By Löwdin's projections, Sb's valence shell holds 1.32 s and 2.16 p electrons, of which the p orbital along the axis of Vzz holds 0.71 electrons, and the two across it 0.73 each on average. These counts move charge from anions to cations, so they compare only between sites with like neighbours, and to about 0.03 electron. In our tests an imbalance of under 0.2 electron followed the gradient poorly. In a few test crystals an s electron was worth about −19 mm/s of shift, and a p electron +1.", "The remaining notes are on the crystal's structure and ground state.", "The crystal's relaxation moved far from the starting structure.", "At its size, the gap in r²SCAN+rVV10 is typically 20 to 40% too narrow, by our tests, and can be under half the real one."]}, "run_times": {"this_property": ["r²SCAN+rVV10 single point with electric field gradients (10 atoms, 128 k-points): 9 s on 16 vCPUs (Intel Xeon).", "r²SCAN+rVV10 single point (10 atoms, 128 k-points): 16 s on 16 vCPUs (Intel Xeon).", "Together these used 6.7 vCPU-minutes."]}}